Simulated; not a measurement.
{"property": "formation energy and charge levels of a defect in a 2D semiconductor or insulator", "host": "monolayer InSe (GaSe type)", "formula": "InSe", "defect": "Sn on a site of In beside N on a site of Se", "symbol": "Sn_In–N_Se", "series": ["Atoms on a site of In, beside N on a site of Se, in monolayer InSe, with what is put in changing", "Monolayers with Sn on the site of a cation beside N on the site of an anion, with the host changing"], "method": "Plane-wave PAW DFT in our DFT code, on a free-standing monolayer that repeats only in its plane, with no symmetry and no vibrations. r²SCAN+rVV10 made 77 rough relaxations in a cell of 36 sites at one k-point, from different sites, remade bonds, random moves and net spins, and from the lowest neutral shapes among 120 relaxations in a learned potential. The search had no starts from the learned potential PET-MAD. In 3,051 other cases its starts gave a neutral form over 0.1 eV (4% of a typical gap) below the other first starts' in 1.0%, and such a form of another defect in 2.4%. That test covered only neutral states. r²SCAN+rVV10 relaxed the lowest few at each charge in the main cell of 144 sites at Γ, and HSE06, which has no dispersion here, relaxed the lowest few of those, and each charge's shape at the next. r²SCAN+rVV10 also tried HSE06's lowest. rev-vdW-DF2 relaxed only r²SCAN+rVV10's lowest, or failing that HSE06's. Each of these three functionals has its own lattice, which is held. Forces were brought under 0.025 eV/Å. The charges from −2 to +2 were tried. The screened hybrid is a single point on HSE06's structure. It is r²SCAN with a share of exact exchange that follows the sheet's calculated screening, from 14% at short range to 100% at long range. Spin–orbit coupling is only in the values that name it, which are single points with any moment along the normal. Each listed charge's lowest state in the main cell was tested by our DFT code's search for lower electronic states. A charged cell is corrected to a lone defect by our own form of the dielectric-slab correction (after Komsa and others, Phys. Rev. X 4, 031044), with r²SCAN+rVV10's static polarisabilities and the far atoms' potentials. The large cell has 256 sites.", "lab_check_and_known_error": "This kind missed its lab check for levels, sites and ionisation energies, and passed it for the type of doping. The levels were measured by tunnelling in Mo and W dichalcogenides on substrates, while these sheets are free, and are themselves uncertain by 0.1 to 0.35 eV. With spin–orbit shifts added, HSE06's one-electron levels missed 21 measured depths by 0.30 eV on average (14% of the gap, against a mark of 10%), mostly by being shallower, and ordered 87% of clearly different pairs rightly. Its charge transition levels missed 12 by 0.29 eV (15%), the screened hybrid's by 0.27 (14%), and both ordered only 55% rightly. HSE06 had the measured type of doping in 24 of 26 cases, and the site, shape or spin in 10 of 14, some of them measured on thicker crystals, and two hosts' ionisation energies missed by 3% on average. Before doubtful measurements were set aside those were 25 of 29, 10 of 15 and, for three hosts, 6%. No formation energy was checked against a measurement. In r²SCAN+rVV10, and mostly in Mo and W dichalcogenides, a cell about twice as large moved formation energies and levels by 0.02 eV on average (under 1% of the mean energy or gap), though a shallow carrier's can move by 0.2. In that functional VASP repeated 49 formation energies to 0.02 eV on average (0.7% of their mean size), and 99 levels to under 0.01 eV (0.3% of the gap). In 59 cases from across this kind, a search with three times the starts found an HSE06 state that was over 0.1 eV lower (4% of a typical gap) at 10 of 195 charges, by up to 0.85 eV, though at none in a Mo or W dichalcogenide.", "definitions": "A defect counts as named while its guests stay near their sites and no other atom leaves its own by most of a bond. Other defects of the same atoms, such as swaps, weren't searched in full. Charge transition levels are thermodynamic, between the lowest shapes and spins found at each charge, and include the weakly screened energy of charging a sheet in vacuum. Of the band gaps, only the screened hybrid's and G₀W₀'s have that energy too, so a level just beyond another method's edge (a negative depth) can be inside a free sheet's gap. The screened hybrid's depths can be a few tenths of an eV too large, as its gap is mostly wider than G₀W₀'s and lacks spin–orbit coupling. A substrate or a dielectric would narrow the gap, and make donors and acceptors shallower. A carrier spreads over the cell if its mean weight on the outer half of the atoms is over 60% of that on all. A charge that is only such a carrier isn't counted, and a method that doesn't hold a charge has no value for its levels. A defect that is positive at mid-gap acts as a donor, and one that is negative as an acceptor, while a neutral one may still be a deep trap. There two charges are given where a level lies within 0.1 eV, and a neutral defect's spread carrier counts as given up. The screening length is 2π times the in-plane polarisability. One-electron levels are Kohn–Sham eigenvalues above that method's valence band, aligned by the far atoms with no charge correction. They're among the ten bands on either side of the last filled one, less those that spread over the cell. Without spin or spin–orbit coupling each holds two electrons. HSE06's solid reservoirs have r²SCAN+rVV10's cells, which are scaled to its own minimum unless they hold layers, chains or molecules. In a limit that is rich in one of the host's elements, the monolayer sets the other's, and no further compound is considered. A method in which the monolayer is unstable against its elements has no such limits. Heights count from the bent sheet, and nearest atoms are in Å from the defect's middle, with z along the normal. Moments are Hirshfeld's. A small v is a vacancy.", "notes": ["At the charge -1, HSE06 didn't hold a further electron at the defect."], "host_values": {"lattice_constants_Å": {"HSE06": [4.039], "r²SCAN+rVV10": [4.007], "rev-vdW-DF2": [4.049]}, "bonds_in_HSE06_Å": {"In–Se": [2.65], "In–In": [2.8]}, "band_gap_eV": {"HSE06": 2.27, "screened hybrid": 3.18, "r²SCAN+rVV10": 2.07, "rev-vdW-DF2": 1.46, "r²SCAN+rVV10 with spin–orbit coupling": 2.05, "G₀W₀ from r²SCAN, on HSE06's structure": 3.02}, "valence_band_from_the_vacuum_eV": {"HSE06": -6.43, "screened hybrid": -6.95, "r²SCAN+rVV10": -6.27, "rev-vdW-DF2": -6.16, "r²SCAN+rVV10 with spin–orbit coupling": -6.24}, "static_screening_length_in_r²SCAN+rVV10_Å": 40.1, "carriers_trapped_by_the_perfect_sheet": {"about": "In the same cells and methods, the sheet with no defect was searched for a pair of holes or of electrons that traps itself, from joined atoms and broken bonds, and in HSE06 for a single carrier, from a few distortions. A positive depth means that they are lower trapped than in the band, and a negative one that the state is metastable. No barrier to trapping was calculated, and none of this was checked against a measurement.", "states": [{"carriers": "a hole", "structure_in_HSE06": "No bond is made or broken. The largest moment is 0.09 μB, on Se.", "transition": "(+1/0)", "above_the_valence_band_eV": {"HSE06": -0.24, "screened hybrid": 0.2}}, {"carriers": "two holes", "structure_in_HSE06": "One In lies 1.09 Å outwards from a site of In, with 3 Se at 2.52 Å. One In lies 1.09 Å outwards from a site of In, with 3 Se at 2.52 Å. Those two sites are 2.80 Å apart, one above the other.", "transition": "(+2/0)", "above_the_valence_band_eV": {"HSE06": -0.41, "screened hybrid": -0.05, "r²SCAN+rVV10": -0.74}}]}, "formation_energy_eV_per_formula_unit": {"HSE06": -1.29, "r²SCAN+rVV10": -1.2, "rev-vdW-DF2": -0.89}}, "formation_energy_when_neutral_eV": {"from α-Sn, N₂ gas, solid In (I4/mmm) and solid Se (P3_121)": {"HSE06": 3.13, "r²SCAN+rVV10": 2.74, "rev-vdW-DF2": 2.46, "r²SCAN+rVV10 in the large cell": 2.73}, "on the two limits": "They are lower bounds, since a guest's own compounds with the host's elements may form first, which can raise them by several eV.", "In-rich, with Sn from α-Sn and N from N₂ gas": {"HSE06": 1.84, "r²SCAN+rVV10": 1.54, "rev-vdW-DF2": 1.57}, "Se-rich, with Sn from α-Sn and N from N₂ gas": {"HSE06": 1.84, "r²SCAN+rVV10": 1.54, "rev-vdW-DF2": 1.57}}, "energy_to_part_it_into_its_two_neutral_defects_eV": {"HSE06": 1.66, "r²SCAN+rVV10": 1.6, "rev-vdW-DF2": 1.29}, "charge_with_the_Fermi_level_at_mid_gap": {"HSE06": "0", "screened hybrid": "0", "r²SCAN+rVV10": "0", "rev-vdW-DF2": "0"}, "charges_stable_within_the_gap": {"HSE06": [1, 0], "screened hybrid": [1, 0]}, "charge_transition_levels": [{"transition": "(+2/+1)", "caution": "Some of these results are doubtful; see the notes after them.", "from_the_vacuum_eV": {"HSE06": -6.81, "screened hybrid": -7.05, "r²SCAN+rVV10": -7.14, "rev-vdW-DF2": -7.06, "r²SCAN+rVV10 with spin–orbit coupling": -7.14, "r²SCAN+rVV10 in the large cell": -7.16}, "above_the_valence_band_eV": {"HSE06": -0.37, "screened hybrid": -0.11, "r²SCAN+rVV10": -0.87, "rev-vdW-DF2": -0.9, "r²SCAN+rVV10 with spin–orbit coupling": -0.9, "r²SCAN+rVV10 in the large cell": -0.89}, "below_the_conduction_band_eV": {"HSE06": 2.64, "screened hybrid": 3.28, "r²SCAN+rVV10": 2.94, "rev-vdW-DF2": 2.36, "r²SCAN+rVV10 with spin–orbit coupling": 2.95, "r²SCAN+rVV10 in the large cell": 2.96}, "notes_on_the_results": {"caution": ["In HSE06 and the screened hybrid the perfect sheet's own level for trapped holes is deeper than this one or within 0.2 eV of it, so in this step the defect holds them little better, if at all. At the charge +2 the carrier is lower when spread over the cell in r²SCAN+rVV10, where a higher state that holds it is counted."]}}, {"transition": "(+1/0)", "from_the_vacuum_eV": {"HSE06": -6.24, "screened hybrid": -6.29, "r²SCAN+rVV10": -6.21, "rev-vdW-DF2": -6.19, "r²SCAN+rVV10 with spin–orbit coupling": -6.2, "r²SCAN+rVV10 in the large cell": -6.21}, "above_the_valence_band_eV": {"HSE06": 0.19, "screened hybrid": 0.66, "r²SCAN+rVV10": 0.06, "rev-vdW-DF2": -0.03, "r²SCAN+rVV10 with spin–orbit coupling": 0.04, "r²SCAN+rVV10 in the large cell": 0.05}, "below_the_conduction_band_eV": {"HSE06": 2.07, "screened hybrid": 2.52, "r²SCAN+rVV10": 2.01, "rev-vdW-DF2": 1.49, "r²SCAN+rVV10 with spin–orbit coupling": 2.01, "r²SCAN+rVV10 in the large cell": 2.02}}, {"transition": "(0/-2)", "from_the_vacuum_eV": {"HSE06": -3.61, "screened hybrid": -3.65, "r²SCAN+rVV10": -3.62, "r²SCAN+rVV10 with spin–orbit coupling": -3.62, "r²SCAN+rVV10 in the large cell": -3.61}, "above_the_valence_band_eV": {"HSE06": 2.83, "screened hybrid": 3.3, "r²SCAN+rVV10": 2.64, "r²SCAN+rVV10 with spin–orbit coupling": 2.62, "r²SCAN+rVV10 in the large cell": 2.66}, "below_the_conduction_band_eV": {"HSE06": -0.56, "screened hybrid": -0.12, "r²SCAN+rVV10": -0.57, "r²SCAN+rVV10 with spin–orbit coupling": -0.57, "r²SCAN+rVV10 in the large cell": -0.59}}], "agreement_of_the_methods": "HSE06, r²SCAN+rVV10 and rev-vdW-DF2 agree on the sign of the formation energy from the elements, and span 0.67 eV, or 21% of the largest. HSE06, screened hybrid, r²SCAN+rVV10 and rev-vdW-DF2 agree on its charge at mid-gap. From the vacuum, the 4 functionals' (+2/+1) levels span 0.33 eV, or 15% of HSE06's gap. From the vacuum, the 4 functionals' (+1/0) levels span 0.10 eV, or 4% of HSE06's gap. From the vacuum, the 3 functionals' (0/-2) levels span 0.04 eV, or 2% of HSE06's gap.", "states": [{"charge": 2, "method": "HSE06", "net_spin_μB": 0, "structure": "One In lies 1.19 Å outwards from a site of In, with 3 Se at 2.52 Å. From it, that site's other neighbours are 1 In at 4.80 Å. One Sn lies 0.12 Å inwards and 0.28 Å sideways from a site of In, with 1 N at 2.06 Å, 2 Se at 2.62 Å and 1 In at 2.85 Å. One N lies 0.85 Å inwards and 0.07 Å sideways from a site of Se, with 2 In at 2.03 and 2.17 Å and 1 Sn at 2.06 Å. The Sn and the N are 2.05 Å apart.", "Bader_charges_e": ["In +1.09", "Sn +1.10", "N -1.50"], "one_electron_levels_in_the_gap_eV": {"HSE06": ["1.89: empty, 47% on Se, 43% on In, 5% on N, 5% on Sn", "2.08: empty, 50% on Se, 46% on In"], "r²SCAN+rVV10 with spin–orbit coupling": ["1.48 (×2): empty", "1.68 (×2): empty", "2.04 (×2): empty"]}, "charge_correction_eV": 2.75, "nearest_atoms": ["In -1.34 1.49 -2.60", "Sn 0.66 -1.73 1.20", "N 0.67 0.25 1.75", "In -1.03 1.26 2.19", "In 2.50 1.34 1.30", "Se 2.57 -3.01 2.46", "Se -1.22 -3.03 2.49", "Se -1.34 4.00 -2.78", "Se -3.52 0.25 -2.78", "Se 0.84 0.25 -2.92", "In 0.67 -2.07 -1.63", "Se 2.64 3.67 2.57", "Se 4.59 0.32 2.57", "Se -1.28 3.77 2.60", "In 2.66 -5.48 1.33", "In -1.31 -5.51 1.34", "Se -3.35 0.26 2.64", "In -3.39 -2.04 1.32", "In 2.80 1.54 -1.48", "In 4.75 -1.97 1.30", "In -3.45 5.01 -1.41"]}, {"charge": 1, "method": "HSE06", "net_spin_μB": 1, "structure": "One Sn lies 0.13 Å inwards and 0.24 Å sideways from a site of In, with 1 N at 2.09 Å, 2 Se at 2.62 Å and 1 In at 2.89 Å. One N lies 0.81 Å inwards and 0.08 Å sideways from a site of Se, with 1 Sn at 2.09 Å and 2 In at 2.19 Å. The two sites are 2.64 Å apart. The Sn and the N are 2.10 Å apart.", "largest_moments_μB": ["N 0.60"], "Bader_charges_e": ["Sn +1.04", "N -1.23"], "one_electron_levels_in_the_gap_eV": {"HSE06": ["0.84: down, empty, 47% on N, 27% on Se, 23% on In"], "r²SCAN+rVV10 with spin–orbit coupling": ["0.38: empty", "1.86: empty"]}, "charge_correction_eV": 0.68, "nearest_atoms": ["Sn 0.00 -1.01 1.15", "N 0.00 1.01 1.73", "In 1.84 2.12 1.30", "In -1.84 2.12 1.30", "Se -1.90 -2.25 2.45", "Se 1.90 -2.25 2.46", "In 0.00 -1.23 -1.73", "Se -1.96 4.45 2.55", "Se 1.96 4.45 2.55", "Se 3.93 1.09 2.56", "Se -3.93 1.09 2.56", "In 1.98 -4.72 1.33", "In -1.98 -4.72 1.33", "In 2.02 2.25 -1.53", "In -2.02 2.25 -1.53", "In 4.08 -1.21 1.29", "In -4.08 -1.21 1.29"]}, {"charge": 0, "method": "HSE06", "net_spin_μB": 0, "structure": "One Sn lies 0.07 Å inwards and 0.33 Å sideways from a site of In, with 1 N at 2.03 Å, 2 Se at 2.65 Å and 1 In at 2.86 Å. One N lies 0.67 Å inwards and 0.09 Å sideways from a site of Se, with 1 Sn at 2.03 Å and 2 In at 2.14 Å. Around a taken site of Se, In–In has closed from 4.04 to 3.54 Å. The two sites are 2.65 Å apart. The Sn and the N are 2.03 Å apart.", "Bader_charges_e": ["Sn +1.09", "N -1.48"], "one_electron_levels_in_the_gap_eV": {"HSE06": ["0.05: filled, 64% on Se, 35% on In", "0.30: filled, 44% on Se, 28% on In, 26% on N"], "r²SCAN+rVV10 with spin–orbit coupling": ["0.04 (×2): filled", "0.36 (×2): filled"]}, "nearest_atoms": ["Sn 0.00 -0.96 1.24", "N 0.00 0.96 1.90", "In -1.77 2.04 1.35", "In 1.77 2.04 1.35", "Se 1.91 -2.30 2.50", "Se -1.91 -2.30 2.50", "In 0.00 -1.25 -1.61", "Se -1.95 4.41 2.59", "Se 1.95 4.41 2.59", "Se 3.93 1.05 2.60", "Se -3.93 1.05 2.60", "In 1.98 -4.73 1.35", "In -1.98 -4.73 1.35", "In 4.06 -1.24 1.32", "In -4.06 -1.24 1.32"]}, {"charge": -2, "method": "HSE06", "net_spin_μB": 0, "structure": "One Sn lies 0.08 Å outwards and 0.55 Å sideways from a site of In, with 1 N at 2.07 Å, 1 Se at 2.82 Å and 2 In at 2.99 and 3.30 Å. From it, that site's other neighbours are 1 Se at 3.37 Å. One N lies 0.64 Å inwards and 0.12 Å sideways from a site of Se, with 1 Sn at 2.07 Å and 2 In at 2.08 and 2.12 Å. Around a taken site of Se, In–In has closed from 4.04 to 3.51 Å. The two sites are 2.65 Å apart. The sheet bends by 0.2 Å across the cell. The Sn and the N are 2.06 Å apart.", "Bader_charges_e": ["Sn +0.85", "N -1.49"], "one_electron_levels_in_the_gap_eV": {"HSE06": ["0.01: filled, 64% on Se, 32% on In", "0.05: filled, 65% on Se, 35% on In", "0.10: filled, 61% on Se, 37% on In", "0.19 (×2): filled, 63% on Se, 34% on In", "0.62: filled, 40% on Se, 34% on N, 23% on In", "1.54: filled, 46% on Se, 30% on In, 19% on Sn, 5% on N"], "r²SCAN+rVV10 with spin–orbit coupling": ["0.04 (×4): filled", "0.10 (×2): filled", "0.19 (×4): filled", "0.73 (×2): filled", "1.53 (×2): filled"]}, "charge_correction_eV": 2.73, "nearest_atoms": ["Sn 0.17 -0.99 1.49", "N -0.17 0.99 1.96", "In -1.90 1.93 1.28", "In 1.61 1.97 1.37", "Se -2.01 -2.44 2.54", "In -0.46 -1.30 -1.42", "Se 2.27 -2.92 3.27", "In 3.77 -1.57 1.66", "In -2.06 -4.79 1.34", "Se 3.74 0.90 2.67", "In -4.04 -1.43 1.23", "Se -2.13 4.33 2.56", "Se -4.06 0.88 2.50", "Se 1.81 4.35 2.62", "In 1.96 -4.87 1.64", "In 1.82 2.06 -1.44"]}], "lowest_neutral_shapes_of_the_search": [{"method": "r²SCAN+rVV10, roughly, in the small cell", "above_the_lowest_eV": 0.0, "net_spin_μB": 0, "structure": "One Sn lies 0.32 Å sideways from a site of In, with 1 N at 2.05 Å, 2 Se at 2.66 Å and 1 In at 2.86 Å. One N lies 0.60 Å inwards and 0.07 Å sideways from a site of Se, with 1 Sn at 2.05 Å and 2 In at 2.16 Å. The two sites are 2.64 Å apart. The Sn and the N are 2.04 Å apart."}, {"method": "r²SCAN+rVV10, roughly, in the small cell", "above_the_lowest_eV": 0.7, "net_spin_μB": 0, "structure": "One Se lies 1.07 Å inwards and 0.45 Å sideways from a site of Se, with 3 In at 2.71, 2.78 and 3.11 Å and 1 Sn at 2.72 Å. One Sn lies 0.30 Å beyond the sheet's outer plane of atoms, with 1 N at 2.16 Å and 2 Se at 2.72 and 2.83 Å. One N lies 1.47 Å inwards and 0.43 Å sideways from a site of Se, with 1 Sn at 2.16 Å and 3 In at 2.27 (×2) and 2.30 Å. A site of In is empty, and around it In–Se is 4.34 Å, against 4.67 Å in the perfect sheet. The sheet bends by 0.2 Å across the cell. The Sn and the N are 2.15 Å apart."}, {"method": "r²SCAN+rVV10, roughly, in the small cell", "above_the_lowest_eV": 0.78, "net_spin_μB": 0, "structure": "One Sn lies 1.55 Å outwards and 0.65 Å sideways from a site of In, with 1 N at 2.17 Å and 2 Se at 2.74 and 2.78 Å. From it, that site's other neighbours are 1 In at 3.73 Å. One N lies 1.50 Å inwards and 0.49 Å sideways from a site of Se, with 1 Sn at 2.17 Å and 3 In at 2.21 and 2.30 (×2) Å. The two sites are 2.65 Å apart. The Sn and the N are 2.17 Å apart."}], "run_times": ["r²SCAN+rVV10 single point in our DFT code (36 atoms): 12 s on 4 vCPUs (AMD EPYC).", "r²SCAN+rVV10 rough relaxations of the search, up to eight in turn, in our DFT code, 16 runs (36 atoms): 74 to 1,009 s each on 4 vCPUs (AMD EPYC 9755).", "relaxations with a learned potential, and not DFT (36 atoms): 10 s on one shared H100.", "r²SCAN+rVV10 single point in our DFT code, 5 runs (144 atoms): 93 to 265 s each on 16 vCPUs (AMD EPYC, AMD EPYC 9755).", "r²SCAN+rVV10 relaxation in our DFT code, in which at least one calculation stopped for want of memory, 4 runs (144 atoms): 217 to 296 s each on 16 vCPUs (AMD EPYC 9755).", "r²SCAN+rVV10 relaxation in our DFT code, 8 runs (144 to 256 atoms): 23 to 57 s each on one H100.", "r²SCAN+rVV10 relaxation in our DFT code, 4 runs (144 atoms): 369 to 867 s each on 16 vCPUs (AMD EPYC 9755).", "HSE06 single point in our DFT code (144 atoms): 19 s on one H100.", "HSE06 relaxation in our DFT code, 11 runs (144 atoms): 20 to 72 s each on one H100.", "HSE06 search for a lower electronic state in our DFT code, 4 runs (144 atoms): 76 to 92 s each on one H100.", "r²SCAN+rVV10 search for a lower electronic state in our DFT code, in which at least one calculation stopped for want of memory, 5 runs (144 atoms): 247 to 624 s each on 16 vCPUs (AMD EPYC 9755).", "r²SCAN+rVV10 search for a lower electronic state in our DFT code, 5 runs (144 atoms): 19 to 45 s each on one H100.", "screened hybrid single point in our DFT code (144 atoms): 60 s on one H200.", "screened hybrid single point with a search for a lower electronic state in our DFT code, 4 runs (144 atoms): 97 to 252 s each on one H100.", "rev-vdW-DF2 single point in our DFT code (144 atoms): 96 s on 16 vCPUs (AMD EPYC).", "rev-vdW-DF2 relaxation with a search for a lower electronic state in our DFT code, 4 runs (144 atoms): 315 to 1,205 s each on 16 vCPUs (AMD EPYC 9755, Intel Xeon Platinum 8488C).", "r²SCAN+rVV10 spin–orbit single point in our DFT code (144 atoms): 19 s on one H200.", "r²SCAN+rVV10 spin–orbit single point with a search for a lower electronic state in our DFT code, 4 runs (144 atoms): 21 to 70 s each on one H100.", "r²SCAN+rVV10 single point in our DFT code, 2 runs (144 to 256 atoms): 14 to 21 s each on one H100.", "r²SCAN+rVV10 single point in our DFT code, in which at least one calculation stopped for want of memory (144 atoms): 261 s on 16 vCPUs (AMD EPYC 9755)."]}